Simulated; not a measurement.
{"formula": "HfMnAs2", "space_group": "P-6m2", "property": "altermagnetism and spin splitting", "method": {"name": "r²SCAN", "program": "dft", "known_error": "Its classing of a given order agreed with a second analysis for all 137 antiferromagnets in our tests, so it is as sure as the calculated order and structure."}, "notes": ["These values belong to the calculated collinear order, which may well not be the real one, and another order would have others.", "The values leave out spin–orbit coupling.", "The remaining notes are on the crystal's structure and ground state.", "r²SCAN can give a metal moments that are too large, or that the real one lacks, and can choose the wrong order."], "values": {"is_altermagnet": false, "largest_spin_moment_within_a_sphere_μB": 3.86, "best_other_order_less_best_altermagnet_meV_per_magnetic_atom": -28}, "structure": {"cell": {"a": 3.789, "c": 12.165}, "sites": [["Hf", "2g", 0, 0, 0.3655], ["Mn", "2h", "1/3", "2/3", 0.1235], ["As", "1a", 0, 0, 0], ["As", "1d", "1/3", "2/3", 0.5], ["As", "2i", "2/3", "1/3", 0.2365]], "relaxed_in": "r²SCAN", "starting_structure": "a calculated one from the Open Quantum Materials Database"}, "ground_state": {"method": "r²SCAN", "program": "dft", "energy_above_hull_meV_per_atom": 98, "magnetic_order": "antiferromagnetic"}, "notes_on_the_results": {"notes": ["In the calculated order, spins are parallel out to 8.15 Å, and opposed in all of the Mn–Mn pairs at 9.16 Å and in all at 9.91 Å. The real crystal's pattern can be another.", "It isn't an altermagnet, since a translation takes one spin's atoms to the other's, which makes the two spins' bands the same at every k-point. Of the orders that were searched, the best altermagnet lies 28 meV per Mn higher.", "The remaining notes are on the crystal's structure and ground state.", "The crystal lies 98 meV per atom above another structure of this formula, one from our own calculations in space group P-3m1."]}}